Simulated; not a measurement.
{"formula": "Ca5AuSi2", "space_group": "I4/mcm", "property": "optical response and colour of a metal", "method": {"name": "r²SCAN", "program": "dft", "known_error": "In our tests on 21 metals, its reflectance near 633 nm missed the measured one by 4 percentage points in the median, but by 19 to 28 in copper, TiN and AuAl₂, and in an earlier test by 38 in VN."}, "notes": ["The spectrum is that of independent particles, without local fields or spin–orbit coupling. The free electrons' damping isn't calculated, but taken as 0.1 eV. The transitions between bands are smeared by 0.1 eV, and their lifetimes, which would smooth peaks and dips, are left out.", "A reflectance is a flat surface's at normal incidence, and the colour is that of its mirror reflection in daylight. They and ε are means over polarisations. The film is free-standing and has that mean ε, and the sunlight is AM1.5G. The sphere is far smaller than the wavelength, and a value for a range is a mean over photon energy. The dip is the lowest clear local minimum from 390 to 750 nm, and its place is only rough.", "The lowest plasmon is taken as the first energy at which ε₁ rises through zero with an ε₂ under 2, or under 5 if that zero is sharp. The strongest peak of energy loss can lie far higher. Over 8 eV ε₁ often grazes zero, so the plasmon can be many eV wide, and another zero could have counted. Its energy hasn't been tested against measurement."], "structure": {"cell": {"a": 7.614, "c": 15.046}, "sites": [["Ca", "4c", 0, 0, 0], ["Ca", "16l", 0.1765, 0.6765, 0.1412], ["Au", "4a", 0, 0, 0.25], ["Si", "8h", 0.388, 0.888, 0]], "relaxed_in": "r²SCAN", "starting_structure": "a calculated one from the Alexandria database"}, "values": {"unscreened_plasma_energy_of_free_electrons_eV": 2.17, "least_unscreened_plasma_energy_over_polarisations_eV": 2.02, "polarisation_of_plasmon_and_onset": "across c", "lowest_plasmon_eV": 11.79, "interband_onset_eV": null, "reflectance_percent": {"450 nm": 49, "550 nm": 41, "633 nm": 40, "650 nm": 41}, "permittivity_at_633_nm": {"ε1": 3.1, "ε2": 12}, "dip_in_reflectance": {"wavelength_nm": 590, "reflectance_percent": 39}, "interband_ε2": {"0.5 eV": 34, "0.75 eV": 24, "1 eV": 15, "1.25 eV": 15, "1.5 eV": 15, "2 eV": 12, "3 eV": 8.1, "5 eV": 5.7}, "colour_CIELAB": {"L*": 71, "a*": -2, "b*": -7, "C*": 8}, "sunlight_absorbed_by_an_opaque_piece_percent": 53, "daylight_through_a_10_nm_film_percent": 36, "width_of_hyperbolic_range_eV": 0.0, "absorption_of_a_small_sphere_in_water_um2_per_um3": {"400 to 700 nm": 23, "700 to 1350 nm": 8.5}, "mean_interband_ε2_from_800_to_2500_nm": 19}, "ground_state": {"method": "r²SCAN", "program": "dft", "energy_above_hull_meV_per_atom": 31, "magnetic_order": "none"}, "notes_on_the_results": {"notes": ["The free electrons' plasma energy is 2.17 eV (2.2 across c and 2.0 along c). The plasmon is given for light polarised across c, where the crystal conducts best. That polarisation's ε₁ first rises through zero at 1.03 eV, but with an ε₂ of 15 that is too damped to count as a plasmon. The lowest zero that is sharp, or has little loss, is the plasmon at 11.79 eV.", "Up to 8 eV, the mean ε₂ of the transitions between bands has local peaks of 15 at 2.5 eV and 6.0 at 4.7 eV. For light polarised across c, the ε₂ of the transitions between bands is already over 1 at 0.3 eV, the lowest energy that is looked at, so no onset is given. A clear window, in which it stays under 1 just above the plasmon, is looked for only where the plasmon lies under 5 eV.", "At 633 nm, by axis, ε is 0.73 + 8.0i across c and 7.9 + 19i along c. Depending on the polarisation, it reflects 37% across c and 48% along c, a contrast of 11 points.", "Between 0.5 and 5 eV, a small sphere of it in water absorbs with its most prominent peak at 3.56 eV, where its cross-section for each volume is 67 μm² per μm³ and ε is −1.7 + 4.4i for the polarisation that absorbs most. The sphere's plasmon needs ε₁ near −3.5 and a small ε₂.", "From 0.63 eV to 1.03 eV, ε₁ is negative for one polarisation and positive for another, and that is the widest of several such stretches. But to count as hyperbolic it has to be larger in size than ε₂ in both, and no such range is 0.05 eV wide. Within that stretch it comes nearest at 0.95 eV, where ε is −2.1 + 16i across c and 2.2 + 17i along c."]}, "run_times": {"this_property": ["r²SCAN single point with independent-particle optics (16 atoms, 147 k-points, 248 bands, k·p interpolation between the k-points): 2.6 min on 4 vCPUs (AMD EPYC)."]}}